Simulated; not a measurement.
{"series": "Wet etching by water, with 3 further water molecules: Si(SiH₃)–H, with H or F on the centre", "what_changes": "the number of F groups on the centre", "about": "These values are gathered from the members' own records, and the series may have further members that aren't given here. A pair of members is compared in the methods that have both. The methods disagree on it if two put it in opposite orders, each by more than any stated margin, and it's otherwise too close to tell if one is within that margin. Signs are counted likewise. A percentage is null where the mean size is within the margin. Agreement between methods doesn't show that they're right.", "quantities": [{"quantity": "the free-energy barrier at 25 °C, in kJ/mol, as the largest rise from the separate reactants, their complex or an intermediate", "methods_and_checks": ["Each cluster is a free molecule, whose name gives the bond that breaks after a dash, or as atoms 1 and 2 of its SMILES, and one step's rate isn't a film's etch rate. The functionals' values are def2-TZVPD single points by PySCF 2.15.1, in SMD water unless another continuum is named, on B3LYP-D4's structures, which a learned potential proposed, and with B3LYP-D4's vibrations. Any CCSD(T) is Psi4 1.11's DLPNO, with MP2's correction to the basis limit and ωB97M-V's solvation. The separate reactants are the cluster alone, and the etchant with its waters, each at 1 mol/L but for water, which is pure. Every method's barrier is along the path whose top is the lowest found by ωB97M-V, though it may start from a minimum beside that path, and every method's highest free energy is on that same path, which needn't be the lowest by the other methods. These calculations missed their check against measurements. ωB97M-V's barriers are 13 kJ/mol (17%) off on average for molecules in water, and order 49 of 53 clearly different pairs rightly, but its differences are about as far off as the measured ones are large. Against films' etch rates it's 27 kJ/mol (30%) off for Si, Ge and their compounds, and 44 (54%) too low for metals' oxides. It orders only 24 of 35 clear pairs of films rightly, and wrongly makes nitride faster than silica in dilute HF, and Ge slower than Si in H₂O₂."], "members": [{"member": "SiH₂(SiH₃)–H", "note": "Direct.", "ωB97M-V": 129.6, "PBE0-D3(BJ)": 119.1, "r²SCAN-D4": 111.9, "LC-ωPBE-D3(BJ)": 127.1, "CCSD(T)": 145.9, "ωB97M-V in C-PCM": 139.1}, {"member": "SiH(SiH₃)F–H", "note": "Associative.", "ωB97M-V": 72.9, "PBE0-D3(BJ)": 60.6, "r²SCAN-D4": 53.1, "LC-ωPBE-D3(BJ)": 71.4, "CCSD(T)": 84.2, "ωB97M-V in C-PCM": 78.7}, {"member": "Si(SiH₃)F₂–H", "note": "Associative.", "ωB97M-V": 64.4, "PBE0-D3(BJ)": 53.8, "r²SCAN-D4": 38.8, "LC-ωPBE-D3(BJ)": 64.8, "CCSD(T)": 74.6, "ωB97M-V in C-PCM": 70.1}], "agreement": {"margin": 4.0, "all methods": {"on_each_member's_sign": {"agree": 3, "disagree": 0}, "on_each_pair's_order": {"agree": 3, "disagree": 0}}, "PBE0-D3(BJ) against ωB97M-V": {"on_each_member's_sign": {"agree": 3, "disagree": 0}, "on_each_pair's_order": {"agree": 3, "disagree": 0}, "mean_difference": -11.1, "mean_absolute_difference_as_percent_of_the_mean_size": 12.5, "mean_absolute_difference_in_changes_between_members_as_percent_of_their_mean_size": 2.8}, "r²SCAN-D4 against ωB97M-V": {"on_each_member's_sign": {"agree": 3, "disagree": 0}, "on_each_pair's_order": {"agree": 3, "disagree": 0}, "mean_difference": -21.0, "mean_absolute_difference_as_percent_of_the_mean_size": 23.6, "mean_absolute_difference_in_changes_between_members_as_percent_of_their_mean_size": 12.1}, "LC-ωPBE-D3(BJ) against ωB97M-V": {"on_each_member's_sign": {"agree": 3, "disagree": 0}, "on_each_pair's_order": {"agree": 3, "disagree": 0}, "mean_difference": -1.2, "mean_absolute_difference_as_percent_of_the_mean_size": 1.6, "mean_absolute_difference_in_changes_between_members_as_percent_of_their_mean_size": 4.4}, "CCSD(T) against ωB97M-V": {"on_each_member's_sign": {"agree": 3, "disagree": 0}, "on_each_pair's_order": {"agree": 3, "disagree": 0}, "mean_difference": 12.6, "mean_absolute_difference_as_percent_of_the_mean_size": 14.2, "mean_absolute_difference_in_changes_between_members_as_percent_of_their_mean_size": 9.4}, "ωB97M-V in C-PCM against ωB97M-V": {"on_each_member's_sign": {"agree": 3, "disagree": 0}, "on_each_pair's_order": {"agree": 3, "disagree": 0}, "mean_difference": 7.0, "mean_absolute_difference_as_percent_of_the_mean_size": 7.9, "mean_absolute_difference_in_changes_between_members_as_percent_of_their_mean_size": 5.8}}}, {"quantity": "the path's highest free energy above the separate reactants at 25 °C, in kJ/mol", "methods_and_checks": ["Each cluster is a free molecule, whose name gives the bond that breaks after a dash, or as atoms 1 and 2 of its SMILES, and one step's rate isn't a film's etch rate. The functionals' values are def2-TZVPD single points by PySCF 2.15.1, in SMD water unless another continuum is named, on B3LYP-D4's structures, which a learned potential proposed, and with B3LYP-D4's vibrations. Any CCSD(T) is Psi4 1.11's DLPNO, with MP2's correction to the basis limit and ωB97M-V's solvation. The separate reactants are the cluster alone, and the etchant with its waters, each at 1 mol/L but for water, which is pure. Every method's barrier is along the path whose top is the lowest found by ωB97M-V, though it may start from a minimum beside that path, and every method's highest free energy is on that same path, which needn't be the lowest by the other methods. These calculations missed their check against measurements. ωB97M-V's barriers are 13 kJ/mol (17%) off on average for molecules in water, and order 49 of 53 clearly different pairs rightly, but its differences are about as far off as the measured ones are large. Against films' etch rates it's 27 kJ/mol (30%) off for Si, Ge and their compounds, and 44 (54%) too low for metals' oxides. It orders only 24 of 35 clear pairs of films rightly, and wrongly makes nitride faster than silica in dilute HF, and Ge slower than Si in H₂O₂."], "members": [{"member": "SiH₂(SiH₃)–H", "ωB97M-V": 129.6, "PBE0-D3(BJ)": 119.1, "r²SCAN-D4": 111.9, "LC-ωPBE-D3(BJ)": 127.1, "CCSD(T)": 145.9, "ωB97M-V in C-PCM": 139.1}, {"member": "SiH(SiH₃)F–H", "ωB97M-V": 72.9, "PBE0-D3(BJ)": 60.6, "r²SCAN-D4": 53.1, "LC-ωPBE-D3(BJ)": 71.4, "CCSD(T)": 84.2, "ωB97M-V in C-PCM": 78.7}, {"member": "Si(SiH₃)F₂–H", "ωB97M-V": 64.4, "PBE0-D3(BJ)": 53.8, "r²SCAN-D4": 38.8, "LC-ωPBE-D3(BJ)": 64.8, "CCSD(T)": 74.6, "ωB97M-V in C-PCM": 70.1}], "agreement": {"margin": 4.0, "all methods": {"on_each_member's_sign": {"agree": 3, "disagree": 0}, "on_each_pair's_order": {"agree": 3, "disagree": 0}}, "PBE0-D3(BJ) against ωB97M-V": {"on_each_member's_sign": {"agree": 3, "disagree": 0}, "on_each_pair's_order": {"agree": 3, "disagree": 0}, "mean_difference": -11.1, "mean_absolute_difference_as_percent_of_the_mean_size": 12.5, "mean_absolute_difference_in_changes_between_members_as_percent_of_their_mean_size": 2.8}, "r²SCAN-D4 against ωB97M-V": {"on_each_member's_sign": {"agree": 3, "disagree": 0}, "on_each_pair's_order": {"agree": 3, "disagree": 0}, "mean_difference": -21.0, "mean_absolute_difference_as_percent_of_the_mean_size": 23.6, "mean_absolute_difference_in_changes_between_members_as_percent_of_their_mean_size": 12.1}, "LC-ωPBE-D3(BJ) against ωB97M-V": {"on_each_member's_sign": {"agree": 3, "disagree": 0}, "on_each_pair's_order": {"agree": 3, "disagree": 0}, "mean_difference": -1.2, "mean_absolute_difference_as_percent_of_the_mean_size": 1.6, "mean_absolute_difference_in_changes_between_members_as_percent_of_their_mean_size": 4.4}, "CCSD(T) against ωB97M-V": {"on_each_member's_sign": {"agree": 3, "disagree": 0}, "on_each_pair's_order": {"agree": 3, "disagree": 0}, "mean_difference": 12.6, "mean_absolute_difference_as_percent_of_the_mean_size": 14.2, "mean_absolute_difference_in_changes_between_members_as_percent_of_their_mean_size": 9.4}, "ωB97M-V in C-PCM against ωB97M-V": {"on_each_member's_sign": {"agree": 3, "disagree": 0}, "on_each_pair's_order": {"agree": 3, "disagree": 0}, "mean_difference": 7.0, "mean_absolute_difference_as_percent_of_the_mean_size": 7.9, "mean_absolute_difference_in_changes_between_members_as_percent_of_their_mean_size": 5.8}}}, {"quantity": "the free energy of the whole reaction with the neutral reagent, between separate molecules with no explicit water at 25 °C, in kJ/mol", "methods_and_checks": ["Each cluster is a free molecule, whose name gives the bond that breaks after a dash, or as atoms 1 and 2 of its SMILES, and one step's rate isn't a film's etch rate. The functionals' values are def2-TZVPD single points by PySCF 2.15.1, in SMD water unless another continuum is named, on B3LYP-D4's structures, which a learned potential proposed, and with B3LYP-D4's vibrations. Any CCSD(T) is Psi4 1.11's DLPNO, with MP2's correction to the basis limit and ωB97M-V's solvation. The separate reactants are the cluster alone, and the etchant with its waters, each at 1 mol/L but for water, which is pure.", "Against eight measured equilibria, ωB97M-V's net reactions are 28 kJ/mol (109%) too favourable for the four in which HF replaces a borate's OH, and 6 (47%) off on average for the rest."], "members": [{"member": "SiH₂(SiH₃)–H", "ωB97M-V": -48.6, "PBE0-D3(BJ)": -41.0, "r²SCAN-D4": -51.8, "LC-ωPBE-D3(BJ)": -44.6, "CCSD(T)": -47.4, "ωB97M-V in C-PCM": -56.1}, {"member": "SiH(SiH₃)F–H", "ωB97M-V": -80.9, "PBE0-D3(BJ)": -73.8, "r²SCAN-D4": -86.4, "LC-ωPBE-D3(BJ)": -76.8, "CCSD(T)": -79.5, "ωB97M-V in C-PCM": -88.4}, {"member": "Si(SiH₃)F₂–H", "ωB97M-V": -97.5, "PBE0-D3(BJ)": -89.7, "r²SCAN-D4": -102.9, "LC-ωPBE-D3(BJ)": -93.2, "CCSD(T)": -96.3, "ωB97M-V in C-PCM": -105.3}], "agreement": {"margin": 4.0, "all methods": {"on_each_member's_sign": {"agree": 3, "disagree": 0}, "on_each_pair's_order": {"agree": 3, "disagree": 0}}, "PBE0-D3(BJ) against ωB97M-V": {"on_each_member's_sign": {"agree": 3, "disagree": 0}, "on_each_pair's_order": {"agree": 3, "disagree": 0}, "mean_difference": 7.5, "mean_absolute_difference_as_percent_of_the_mean_size": 9.9, "mean_absolute_difference_in_changes_between_members_as_percent_of_their_mean_size": 1.4}, "r²SCAN-D4 against ωB97M-V": {"on_each_member's_sign": {"agree": 3, "disagree": 0}, "on_each_pair's_order": {"agree": 3, "disagree": 0}, "mean_difference": -4.7, "mean_absolute_difference_as_percent_of_the_mean_size": 6.2, "mean_absolute_difference_in_changes_between_members_as_percent_of_their_mean_size": 4.7}, "LC-ωPBE-D3(BJ) against ωB97M-V": {"on_each_member's_sign": {"agree": 3, "disagree": 0}, "on_each_pair's_order": {"agree": 3, "disagree": 0}, "mean_difference": 4.13, "mean_absolute_difference_as_percent_of_the_mean_size": 5.5, "mean_absolute_difference_in_changes_between_members_as_percent_of_their_mean_size": 0.6}, "CCSD(T) against ωB97M-V": {"on_each_member's_sign": {"agree": 3, "disagree": 0}, "on_each_pair's_order": {"agree": 3, "disagree": 0}, "mean_difference": 1.27, "mean_absolute_difference_as_percent_of_the_mean_size": 1.7, "mean_absolute_difference_in_changes_between_members_as_percent_of_their_mean_size": 0.4}, "ωB97M-V in C-PCM against ωB97M-V": {"on_each_member's_sign": {"agree": 3, "disagree": 0}, "on_each_pair's_order": {"agree": 3, "disagree": 0}, "mean_difference": -7.6, "mean_absolute_difference_as_percent_of_the_mean_size": 10.0, "mean_absolute_difference_in_changes_between_members_as_percent_of_their_mean_size": 0.6}}}]}